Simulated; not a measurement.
{"formula": "TaS2", "space_group": "R-3m", "property": "optical response and colour of a metal", "method": {"name": "r²SCAN+rVV10", "program": "dft", "known_error": "In our tests on 21 metals, its reflectance near 633 nm missed the measured one by 4 percentage points in the median, but by 19 to 28 in copper, TiN and AuAl₂, and in an earlier test by 38 in VN."}, "notes": ["The spectrum is that of independent particles, without local fields or spin–orbit coupling. The free electrons' damping isn't calculated, but taken as 0.1 eV. The transitions between bands are smeared by 0.1 eV, and their lifetimes, which would smooth peaks and dips, are left out.", "Local fields would change ε most for light polarised perpendicular to its layers.", "The lowest plasmon is taken as the first energy at which ε₁ rises through zero with an ε₂ under 2, or under 5 if that zero is sharp. The strongest peak of energy loss can lie far higher. Over 8 eV ε₁ often grazes zero, so the plasmon can be many eV wide, and another zero could have counted. Its energy hasn't been tested against measurement."], "values": {"unscreened_plasma_energy_of_free_electrons_eV": 4.68, "least_unscreened_plasma_energy_over_polarisations_eV": 1.4, "polarisation_of_plasmon_and_onset": "across c", "lowest_plasmon_eV": 21.69, "interband_onset_eV": null, "reflectance_percent": {"450 nm": 23, "550 nm": 43, "633 nm": 46, "650 nm": 46}, "permittivity_at_633_nm": {"ε1": -1.2, "ε2": 8.0}, "interband_ε2": {"0.5 eV": 0.23, "0.75 eV": 0.58, "1 eV": 3.3, "1.25 eV": 9.4, "1.5 eV": 8.7, "2 eV": 7.2, "3 eV": 3.0, "5 eV": 5.3}, "plasmonic_quality_−ε1/ε2_at_633_nm": 0.15, "colour_CIELAB": {"L*": 71, "a*": -3, "b*": 23, "C*": 23}, "sunlight_absorbed_by_an_opaque_piece_percent": 55, "daylight_through_a_10_nm_film_percent": 52, "width_of_hyperbolic_range_eV": 0.44, "absorption_of_a_small_sphere_in_water_um2_per_um3": {"400 to 700 nm": 26, "700 to 1350 nm": 7.4}, "mean_interband_ε2_from_800_to_2500_nm": 4.7}, "measured": ["Measured on TaS2 (P63/mmc): plasma energy 2.98 eV (roughly, in the basal plane, from the integrated optical conductivity, on a single crystal).", "Measured on TaS2 (P63/mmc): plasma energy 2.98 eV (single crystal, in the basal plane, in-plane reflectivity)."], "structure": {"cell": {"a": 3.365, "c": 36.175}, "sites": [["Ta", "6c", 0, 0, 0.0824], ["S", "6c", 0, 0, 0.2088], ["S", "6c", 0, 0, 0.3738]], "relaxed_in": "r²SCAN+rVV10", "starting_structure": "a calculated one from the Materials Project"}, "ground_state": {"method": "r²SCAN+rVV10", "program": "dft", "energy_above_hull_meV_per_atom": null, "magnetic_order": "none"}, "notes_on_the_results": {"notes": ["A reflectance is a flat surface's at normal incidence, and the colour is that of its mirror reflection in daylight. They and ε are means over polarisations. The film is free-standing, and the sunlight is AM1.5G. The sphere is far smaller than the wavelength, and a value for a range is a mean over photon energy.", "The crystal is so anisotropic that the film is calculated from the whole tensor of ε, and not from its mean. The film's value is the daylight that passes through flat grains which are much wider than the wavelength, averaged over all their orientations, for unpolarised light that falls face on. A single crystal 10 nm thick would pass 46 to 59%, depending on its orientation. A film whose grains are far smaller than its thickness would pass 53%, by Bruggeman's effective medium. We haven't tested either model of the grains against a measured film, and grains of a size between them can give a value outside both.", "The free electrons' plasma energy is 4.68 eV (5.6 across c and 1.4 along c). The plasmon is given for light polarised across c, where the crystal conducts best. That polarisation's ε₁ first rises through zero at 2.73 eV, but with an ε₂ of 3.2 that is too damped to count as a plasmon. With such a loss a zero counts only if its width is under a fifth of its energy, and this one's is 0.86 eV. The lowest zero that is sharp, or has little loss, is the plasmon at 21.69 eV. By axis, the lowest plasmons are: none under 8 eV (a zero at 2.73 eV is too damped) across c and 0.55 eV along c.", "Up to 8 eV, the mean ε₂ of the transitions between bands has local peaks of 9.5 at 1.7 eV and 11 at 7.0 eV. For light polarised across c, the ε₂ of the transitions between bands is already over 1 at 0.3 eV, the lowest energy that is looked at, so no onset is given. But it falls under 1 higher up. Counting only energies below 5 eV, it stays there longest from 0.32 eV, and that stretch ends at 0.78 eV. A clear window, in which it stays under 1 just above the plasmon, is looked for only where the plasmon lies under 5 eV.", "At 633 nm, by axis, ε is −5.5 + 10i across c and 7.3 + 3.9i along c. Depending on the polarisation, it reflects 57% across c and 25% along c, a contrast of 32 points.", "Between 0.5 and 5 eV, a small sphere of it in water absorbs with its most prominent peak at 2.50 eV, where its cross-section for each volume is 39 μm² per μm³ and ε is −1.8 + 4.1i for the polarisation that absorbs most. The sphere's plasmon needs ε₁ near −3.5 and a small ε₂.", "From 0.58 eV to 1.02 eV the crystal is hyperbolic: ε₁ is negative for one polarisation and positive for another, and in both larger in size than ε₂. The loss matters least at 0.68 eV, where ε is −52 + 10i across c and 3.5 + 0.67i along c. Its lower end is set by the positive ε₁, where ε is 0.80 + 1.1i along c. Its upper end is set by the negative ε₁, where ε is −8.9 + 9.0i across c."]}, "run_times": {"this_property": ["r²SCAN+rVV10 single point with independent-particle optics (6 atoms, 675 k-points, 45 empty bands): 3.9 min on 4 vCPUs (AMD EPYC)."]}}